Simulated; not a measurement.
{"reaction": "[Ru(H₂O)₆]³⁺ + I⁻ ⇌ [RuI(H₂O)₅]²⁺ + H₂O", "what": "Binding of I⁻, to give Ru(III) with 1 × iodide, at a net charge of +2", "ligand": {"name": "iodide", "as_a_neutral_molecule": "HI", "SMILES_without_its_movable_protons,_and_with_its_donors_numbered": "[I-:1]"}, "about": "An equilibrium in water at 25 °C and infinite dilution, of the sort that decides what wet etches, cleans and polishes dissolve and keep in solution. A complex here has one central atom, and is given in its lowest form found, with whatever number of bound waters that has. Ions and ligands are crossed to fill series, so many of these species would really precipitate, polymerise or react further, or form too slowly to be seen, and none of that is considered.", "series": ["Binding of I⁻, to give M(III) with 1 × iodide, at a net charge of +2", "Binding of L, with a charge of −1, to give Ru(III) with 1 × L, at a net charge of +2", "Binding of I⁻, to give Ru(III) with n × iodide, at a net charge of +3 − n"], "method": {"solvent": "There are two models of the water, both inside a continuum. The fuller one gives each solute 12 explicit outer waters, beyond any that are bound to its centre. The other has no outer waters. The continuum has no hydrogen bonds, and hydrates small or highly charged ions too weakly, so without outer waters a reaction that neutralises charge is often too favourable by many powers of ten.", "structures": "The learned potential OrbMol-v2, with a cheap continuum and corrections from DFT, searched the number of bound waters, the donors, the protons' places, the shape and the conformation. The lowest forms were then relaxed in B3LYP-D4 by PySCF, in C-PCM water with SMD's radii, with def2-SVP on H to F, def2-TZVP on heavier atoms (less the main groups' f functions), and diffuse functions on N, chalcogens and halogens. They were ranked by their free energy in ωB97M-V, the main method, less 8 kJ/mol for each bound water, which is our estimate of its gain from outer waters. The lowest was given outer waters, as were any close second and any likely form with one or two more bound waters, which may last only among outer ones. The lowest of those was then taken, by that method and the potential's vibrations, or by DFT's own where those were in doubt. It's used in every method. The model with no outer waters uses the form from which that cluster was begun, which needn't be its own lowest. Except under its clusters, a species is described below as it is with no outer waters.", "outer_waters": "The learned potential searched about 250 arrangements of the outer waters on that form, and B3LYP-D4 relaxed the whole of the likeliest cluster in which the solute keeps its protons and ligands. Its vibrations are from one-sided differences of DFT's forces, less the potential's estimate of their anharmonic error. A solute X has the chemical potential of X(H₂O)₁₂, less that of (H₂O)₁₂ at a twelfth of the liquid's concentration. One minimum so stands for the liquid's many arrangements. Bound waters may come off as it relaxes, which leaves more than 12 outer ones, and those further ones are subtracted at water's own chemical potential. The solute's conformation isn't searched again among the waters, so it may keep an inner hydrogen bond that they would really open. A free ligand, or an ion with only water's ligands, usually has the mean of two or three independent searches. Any CCSD(T) value with outer waters is ωB97M-V's, plus what CCSD(T) changes in the reaction without them, in which each proton is for this counted as H₃O⁺ less H₂O. There is none if a species has another form among the waters.", "free_energies": "All methods share the terms for nuclear motion: a rigid rotor with B3LYP-D4's unscaled harmonic vibrations, from differences of its forces, with Grimme's free-rotor entropy for modes under about 100 cm⁻¹. Small imaginary wavenumbers, which waters' nearly free turns often give, count as real. The terms include the spin's multiplicity and the symmetry number, which for a complex and its clusters is that of its donors on the nearest ideal polyhedron, halved if it's chiral and its ligand isn't. A linear complex has the whole molecule's, if that is larger. Other forms, conformers and orbital degeneracy aren't counted. Solutes are at 1 mol/L, and water is the pure liquid.", "energies": "Final energies are single points by PySCF, in the def2-TZVPD basis with density fitting, in SMD's continuum of water at 25 °C, with SMD18's radii for Br and I and at least 2 Å for each metal. Elements past Kr have def2's scalar-relativistic core potentials, and there is no other relativity, no spin–orbit coupling and no counterpoise correction. The second continuum is C-PCM, with 1.2 times the van der Waals radii (1.32 Å for H, and at least 2.4 Å for metals) and no surface tensions. The values in a vacuum are on the same structures. There most ions with two or more negative charges don't bind their last electrons, which only the basis holds in. Open shells are unrestricted. Several fillings of the centre's open shell were tried where its levels lie close.", "water": "With outer waters, a water molecule's chemical potential is the step from (H₂O)₁₂ to (H₂O)₁₃, by the means of about 16 searches of each. Without them, it's that of one molecule in the continuum, at 55.34 mol/L.", "properties": "Charges, spins and Wiberg's bond orders are of ωB97M-V's orbitals in SMD, in intrinsic atomic orbitals that are built on the free atoms' Hartree–Fock orbitals. The frontier levels are that calculation's too, where the lowest empty one is often a diffuse state, and the dipole is about the centre of mass.", "tests": "Of 464 species that were searched again with twice the starts, 13 came out over 14 kJ/mol lower with outer waters, which is 2.5 powers of ten in a constant, and 13 as much higher. The largest fall was 25 kJ/mol. Of 925 searches of outer waters on ions that had several, 1 ended over 25 kJ/mol above their middle one, or the lower of two. Such a stray is left out, but wouldn't be noticed in a complex with a ligand, which nearly always has only one. In 189 reactions with no outer waters, ωB97M-V/def2-QZVPPD was 2.9 kJ/mol from the main method on average (4.2% of their free energies' mean size). In 189 reactions with no outer waters, ωB97M-V by Psi4 was 0.9 kJ/mol from the main method on average (1.3% of their free energies' mean size).", "runs": "The runs below include those on rival forms, whose warnings needn't apply to the forms that are used."}, "results": [{"model": "with 12 outer waters", "equation": "[Ru(H₂O)₆]³⁺ + I⁻ ⇌ [RuI(H₂O)₅]²⁺ + H₂O", "known_error": "Against 553 binding constants that were measured, or follow from measured constants, ωB97M-V's values with 12 outer waters were 2.5 powers of ten off on average (50% of their mean size), with a mean error of +1.8. The other methods' average misses were: PBE0-D3(BJ) 3.3, r²SCAN-D4 2.9, CCSD(T) 2.5 (on 131). Between like-charged cases that differ only in the ion or the ligand, the 2741 changes were off by 67% of their measured mean size, and 92% of the 1754 of a power of ten or more had the right sign. Within one oxidation state, the 2708 changes were off by 67% of their measured mean size, and 92% of the 1736 of a power of ten or more had the right sign. The check of ωB97M-V, whose marks were 2 powers of ten, 50% and 85%, was missed. For the 270 with a ligand that we class, like this one, as binding by one donor, the mean error was +0.3, with a standard deviation of 1.9. For the 51 with this case's charges, the mean error was +0.3, with a standard deviation of 2.1. For the 4 with this ligand, the mean error was −0.8. Too few have this ion to give an error for those.", "scatter": "Independent searches of one solute's outer waters scatter by about 6 kJ/mol, which here is a standard deviation of about 1.3 in the value.", "log₁₀ K of binding": {"ωB97M-V": 2.3, "PBE0-D3(BJ)": 3.0, "r²SCAN-D4": 3.1}, "agreement": "The 3 methods agree in sign, and span 0.8, or 35% of ωB97M-V's value. They share the structures and the model of the water, whose errors aren't in that spread."}, {"model": "with no outer waters", "equation": "[Ru(H₂O)₆]³⁺ + I⁻ ⇌ [RuI(H₂O)₅]²⁺ + H₂O", "known_error": "Against 553 binding constants that were measured, or follow from measured constants, ωB97M-V's values with no outer waters were 9.3 powers of ten off on average (185% of their mean size), with a mean error of +9.3. The other methods' average misses were: PBE0-D3(BJ) 10.0, r²SCAN-D4 10.1, LC-ωPBE-D3(BJ) 10.4, CCSD(T) 9.1 (on 188). Between like-charged cases that differ only in the ion or the ligand, the 2741 changes were off by 121% of their measured mean size, and 93% of the 1754 of a power of ten or more had the right sign. Within one oxidation state, the 2708 changes were off by 120% of their measured mean size, and 93% of the 1736 of a power of ten or more had the right sign. The check of ωB97M-V, whose marks were 2 powers of ten, 50% and 85%, was missed. For the 270 with a ligand that we class, like this one, as binding by one donor, the mean error was +6.9, with a standard deviation of 5.1. For the 51 with this case's charges, the mean error was +10.5, with a standard deviation of 5.4. For the 4 with this ligand, the mean error was +4.8. Too few have this ion to give an error for those.", "log₁₀ K of binding": {"ωB97M-V": 9.3, "PBE0-D3(BJ)": 11.3, "r²SCAN-D4": 11.4, "LC-ωPBE-D3(BJ)": 9.7}, "agreement": "The 4 methods agree in sign, and span 2.1, or 23% of ωB97M-V's value. They share the structures and the model of the water, whose errors aren't in that spread.", "in_another_continuum": {"ωB97M-V in C-PCM": 13.6}}], "free_energy's_parts_kJ_per_mol": {"ωB97M-V energy in a vacuum": -1252.4, "ωB97M-V SMD solvation": 1217.5, "B3LYP-D4 nuclear motion, with spin and symmetry": -18.1, "total with no outer waters": -52.9, "ωB97M-V change to the model with outer waters": 40.0, "total with 12 outer waters": -12.9}, "species": [{"species": "[Ru(H₂O)₆]³⁺", "spin": "doublet", "spins_tried": ["doublet"], "ωB97M-V_⟨S²⟩": 0.752, "coordination_number": 6, "shape": "octahedral", "bonds_to_the_centre": [{"donor": "H₂O", "B3LYP-D4_lengths_Å": [2.025, 2.026, 2.033, 2.034, 2.084, 2.084], "ωB97M-V_bond_orders": [0.41, 0.41, 0.41, 0.41, 0.35, 0.35]}], "ωB97M-V_charges_e": {"Ru": 1.47, "H₂O, on average": 0.26}, "ωB97M-V_spin_on_the_centre": 0.92, "most_positive_proton": {"on": "O", "ωB97M-V_charge_e": 0.459, "B3LYP-D4_bond_length_Å": 0.975}, "ωB97M-V_levels_eV": {"highest filled": -10.667, "lowest empty": -1.834}, "ωB97M-V_dipole_D": 0.03, "ωB97M-V_SMD_solvation_energy_kJ_per_mol": -1990.6, "B3LYP-D4_zero_point_energy_kJ_per_mol": 409.2, "symmetry_number": 24, "searched": {"relaxations by the learned potential": 396, "constitutions ranked by DFT": 6, "forms that DFT began to relax": 10}, "its_clusters_with_outer_waters": [{"hydrogen_bonds_given_to_the_outer_waters": 12, "hydrogen_bonds_taken_from_them": 2, "ωB97M-V_charge_on_them_e": 0.99, "B3LYP-D4_bonds_to_the_centre_Å": {"H₂O": [2.018, 2.02, 2.039, 2.05, 2.105, 2.11]}, "ωB97M-V_chemical_potential_less_that_with_no_outer_waters_kJ_per_mol": -108.7}, {"hydrogen_bonds_given_to_the_outer_waters": 12, "hydrogen_bonds_taken_from_them": 2, "ωB97M-V_charge_on_them_e": 0.98, "B3LYP-D4_bonds_to_the_centre_Å": {"H₂O": [2.026, 2.027, 2.041, 2.057, 2.096, 2.103]}, "ωB97M-V_chemical_potential_less_that_with_no_outer_waters_kJ_per_mol": -104.3}, {"hydrogen_bonds_given_to_the_outer_waters": 12, "hydrogen_bonds_taken_from_them": 2, "ωB97M-V_charge_on_them_e": 1.02, "B3LYP-D4_bonds_to_the_centre_Å": {"H₂O": [2.021, 2.027, 2.031, 2.058, 2.094, 2.121]}, "ωB97M-V_chemical_potential_less_that_with_no_outer_waters_kJ_per_mol": -104.6}]}, {"species": "I⁻", "spin": "singlet", "ωB97M-V_most_negative_donor's_charge_e": -1.0, "ωB97M-V_levels_eV": {"highest filled": -8.031, "lowest empty": 1.075}, "ωB97M-V_dipole_D": 0.0, "ωB97M-V_SMD_solvation_energy_kJ_per_mol": -234.9, "B3LYP-D4_zero_point_energy_kJ_per_mol": 0.0, "symmetry_number": 1, "its_clusters_with_outer_waters": [{"hydrogen_bonds_given_to_the_outer_waters": 0, "hydrogen_bonds_taken_from_them": 4, "ωB97M-V_charge_on_them_e": -0.2, "ωB97M-V_chemical_potential_less_that_with_no_outer_waters_kJ_per_mol": -5.4}, {"hydrogen_bonds_given_to_the_outer_waters": 0, "hydrogen_bonds_taken_from_them": 5, "ωB97M-V_charge_on_them_e": -0.24, "ωB97M-V_chemical_potential_less_that_with_no_outer_waters_kJ_per_mol": -13.8}, {"hydrogen_bonds_given_to_the_outer_waters": 0, "hydrogen_bonds_taken_from_them": 4, "ωB97M-V_charge_on_them_e": -0.22, "ωB97M-V_chemical_potential_less_that_with_no_outer_waters_kJ_per_mol": -7.8}]}, {"species": "[RuI(H₂O)₅]²⁺", "spin": "doublet", "spins_tried": ["doublet"], "ωB97M-V_⟨S²⟩": 0.755, "coordination_number": 6, "shape": "octahedral", "opposite_each_other": ["H₂O and H₂O", "H₂O and H₂O", "H₂O and I"], "bonds_to_the_centre": [{"donor": "I", "B3LYP-D4_lengths_Å": [2.655], "ωB97M-V_bond_orders": [0.77]}, {"donor": "H₂O", "B3LYP-D4_lengths_Å": [2.043, 2.043, 2.098, 2.1, 2.113], "ωB97M-V_bond_orders": [0.4, 0.4, 0.34, 0.34, 0.28]}], "ωB97M-V_charges_e": {"Ru": 1.25, "I": -0.4, "H₂O, on average": 0.23}, "ωB97M-V_spin_on_the_centre": 0.93, "most_positive_proton": {"on": "O", "ωB97M-V_charge_e": 0.457, "B3LYP-D4_bond_length_Å": 0.974}, "ωB97M-V_levels_eV": {"highest filled": -9.218, "lowest empty": -1.808}, "ωB97M-V_dipole_D": 17.88, "ωB97M-V_SMD_solvation_energy_kJ_per_mol": -977.1, "B3LYP-D4_zero_point_energy_kJ_per_mol": 339.8, "symmetry_number": 4, "searched": {"relaxations by the learned potential": 396, "constitutions ranked by DFT": 9, "forms that DFT began to relax": 10}, "B3LYP-D4_harmonic_wavenumbers_cm⁻¹": "38 98 102 122 138 160 162 174 181 186 199 206 220 255 268 360 420 425 433 437 511 525 538 600 642 746 766 782 825 870 1588 1592 1596 1605 1629 3698 3700 3703 3710 3710 3770 3777 3778 3783 3787", "B3LYP-D4_atoms_Å": "Ru 0.000 0.000 0.000; I -1.350 -2.060 -0.990; O 1.810 -0.690 -0.647; O -0.186 1.045 -1.812; O 0.328 -1.010 1.810; O 1.080 1.634 0.793; O -1.676 0.892 0.754; H -0.094 -1.885 1.887; H 2.166 -1.516 -0.271; H -2.188 0.433 1.444; H 1.110 1.689 1.764; H 0.304 1.887 -1.821; H 0.809 2.513 0.473; H -1.097 1.275 -2.070; H 0.038 -0.511 2.595; H -2.309 1.296 0.133; H 1.998 -0.690 -1.602", "its_clusters_with_outer_waters": [{"hydrogen_bonds_given_to_the_outer_waters": 10, "hydrogen_bonds_taken_from_them": 1, "ωB97M-V_charge_on_them_e": 0.83, "B3LYP-D4_bonds_to_the_centre_Å": {"I": [2.695], "H₂O": [2.018, 2.035, 2.098, 2.11, 2.111]}, "ωB97M-V_chemical_potential_less_that_with_no_outer_waters_kJ_per_mol": -84.0}], "the_first_cluster's_B3LYP-D4_atoms_Å": "Ru 0.000 0.000 0.000; I -1.362 -1.882 -1.366; O 1.800 -0.837 -0.447; O 0.187 1.155 -1.741; O -0.047 -1.132 1.779; O 1.047 1.471 1.093; O -1.677 0.972 0.558; H -0.840 -1.711 1.902; H 2.356 -1.145 0.330; H -2.412 0.532 1.073; H 0.666 1.546 2.009; H 0.542 2.049 -1.502; H 1.028 2.349 0.611; H -0.677 1.315 -2.218; H -0.035 -0.511 2.551; H -1.995 1.802 0.106; H 2.381 -0.256 -1.027; O 3.255 0.684 -2.052; H 2.589 0.955 -2.703; H 3.519 1.523 -1.603; O -3.495 -0.216 2.047; H -4.418 -0.246 1.754; H -3.190 -1.154 2.112; O 3.772 1.317 1.629; H 3.955 1.729 2.487; H 2.794 1.370 1.517; O -2.135 1.723 -2.922; H -2.725 0.953 -2.920; H -2.442 2.287 -2.174; O 3.420 -1.442 1.551; H 3.680 -0.507 1.720; H 2.943 -1.719 2.349; O -2.527 3.196 -0.636; H -1.931 3.984 -0.609; H -3.397 3.508 -0.345; O 1.170 3.398 -0.639; H 2.130 3.580 -0.715; H 0.653 4.234 -0.649; O 0.031 0.976 3.488; H -0.903 1.199 3.754; H 0.568 1.023 4.293; O 3.900 2.954 -0.616; H 4.729 3.426 -0.787; H 4.023 2.483 0.241; O -2.556 1.404 4.087; H -2.859 2.309 3.915; H -2.993 0.851 3.399; O -2.273 -2.658 2.128; H -2.314 -3.232 2.910; H -2.447 -3.237 1.367; O -0.766 5.335 -0.621; H -0.822 5.922 0.150; H -0.856 5.921 -1.390"}], "run_times": ["a search by a learned potential (OrbMol-v2, with a cheap continuum), with single points by B3LYP-D4 in C-PCM water in PySCF, 5 runs (3 to 20 atoms): 18 to 210 s each on 8 vCPUs (AMD EPYC).", "relaxation of the likeliest forms by B3LYP-D4 in C-PCM water, in PySCF, 4 runs (17 to 19 atoms): 747 to 1,056 s each on 8 vCPUs (AMD EPYC).", "a search by a learned potential (OrbMol-v2, with a cheap continuum), with single points and forces by B3LYP-D4 in C-PCM water in PySCF, 2 runs (19 to 20 atoms): 157 to 160 s each on 8 vCPUs (Intel Xeon).", "relaxation of the likeliest forms by B3LYP-D4 in C-PCM water, in PySCF (3 atoms): 17 s on 4 vCPUs (AMD EPYC).", "vibrations by B3LYP-D4 in C-PCM water, in PySCF (3 atoms): 5 s on 4 vCPUs (AMD EPYC).", "def2-TZVPD single points in PySCF, in four functionals in SMD water, and in ωB97M-V also in C-PCM and a vacuum, 9 runs (1 to 19 atoms): 9 to 653 s each on 4 vCPUs (AMD EPYC, Intel Xeon).", "vibrations by B3LYP-D4 in C-PCM water, in PySCF, 2 runs (17 to 19 atoms): 388 to 487 s each on 16 vCPUs (AMD EPYC).", "a search of outer waters by a learned potential (OrbMol-v2, with a cheap continuum), 7 runs (37 to 55 atoms): 407 to 1,204 s each on 32 vCPUs (AMD EPYC, Intel Xeon).", "relaxation with outer waters by B3LYP-D4 in C-PCM water, in PySCF, 7 runs (37 to 55 atoms): 264 to 1,447 s each on 16 vCPUs (AMD EPYC, Intel Xeon).", "vibrations with outer waters by B3LYP-D4 in C-PCM water, in PySCF, 15 runs (37 to 55 atoms): 628 to 3,073 s each on 32 vCPUs (AMD EPYC, Intel Xeon).", "def2-TZVPD single points in PySCF, in three functionals in SMD water, 4 runs (53 to 55 atoms): 1,145 to 2,491 s each on 16 vCPUs (AMD EPYC).", "single point by B3LYP-D4 in C-PCM water, in PySCF (1 atoms): 11 s on 4 vCPUs (Intel Xeon).", "def2-TZVPD single points in PySCF, in three functionals in SMD water, 3 runs (37 atoms): 615 to 781 s each on 8 vCPUs (AMD EPYC)."]}